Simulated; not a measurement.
{"formula": "CdPdF6", "space_group": "R-3", "property": "Bader charges", "method": {"name": "r²SCAN, with Bader's analysis of the density", "program": "our DFT code", "known_error": "In our tests on over 100 crystals, our DFT code's and VASP's mean charges of an element differed by 0.01 e in the median, and by about 0.3 e at most, in perchlorates, where our DFT code's match a calculation with all the electrons."}, "notes": ["A Bader charge is not an oxidation state: in a salt it's usually smaller, and in an alloy it also counts how the atoms share the space.", "Our own script averages the atoms' charges, and gives any maximum of the density on a bond between two like atoms of a non-metal or metalloid to those atoms.", "The remaining notes are on the crystal's structure and ground state.", "In our tests on compounds of Rh, Ir, Pd, Pt or Au with oxygen or a halogen, the gap in r²SCAN was typically 30 to 50% narrower than HSE06's, which may itself be too wide."], "structure": {"cell": {"a": 5.085, "c": 14.476}, "sites": [["Cd", "3a", 0, 0, 0], ["Pd", "3b", 0, 0, 0.5], ["F", "18f", 0.0217, 0.3673, 0.0892]], "relaxed_in": "r²SCAN", "starting_structure": "a calculated one from the Materials Project"}, "values": {"mean_charges_e": {"Cd": 1.58, "Pd": 1.92, "F": -0.58}, "mean_basin_volumes_Å3": {"Cd": 14.2, "Pd": 10.3, "F": 13.9}}, "ground_state": {"method": "r²SCAN", "program": "our DFT code", "energy_above_hull_meV_per_atom": 0, "magnetic_order": "none"}, "run_times": {"this_property": ["Our DFT code, r²SCAN single point with Bader charges (8 atoms, 432 k-points): 10 s on 4 vCPUs (AMD EPYC)."]}}